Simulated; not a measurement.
{"formula": "CuGaAl4Se8", "space_group": "P-42m", "property": "electronic permittivity and Born charges", "method": {"name": "HSE06 perturbation theory, with the ions held, on the structure from r²SCAN", "program": "dft", "known_error": "In our tests of HSE06 on 19 crystals without moments, the electronic permittivity was typically 2% from the measured one, and at worst 35% too low."}, "notes": ["The indices and the reflectance, at normal incidence, hold well below the gap and above the vibrations, and the polarisability is by Clausius and Mossotti's relation. A single permittivity is a mean over directions, and the single index and the reflectance follow from the mean electronic permittivity. The principal indices are listed lowest first, and the birefringence is their spread.", "Tensors have x along a and y in the plane of a and b, and a Born tensor is that of the atom at its site's listed position, with a row for each direction of the field. An element's sites are numbered in the structure's order.", "The structure's stability wasn't tested in HSE06.", "The remaining notes are on the crystal's structure and ground state.", "r²SCAN puts Cu's and Ag's filled d levels too high, so such a compound's gap is typically 0.6 to 1.1 eV too narrow, and can close."], "caution": "Some of these results are doubtful; see the notes after them.", "structure": {"cell": {"a": 5.458, "c": 11.204}, "sites": [["Cu", "1a", 0, 0, 0], ["Ga", "1b", 0.5, 0.5, 0.5], ["Al", "4m", 0, 0.5, 0.246], ["Se", "4n", 0.2366, 0.2366, 0.382], ["Se", "4n", 0.2573, 0.2573, 0.876]], "relaxed_in": "r²SCAN", "starting_structure": "a calculated one, made by putting other elements into a structure from the Materials Project or the Crystallography Open Database and relaxing it with the learned potential PET-OMat"}, "values": {"electronic_permittivity": 5.95, "refractive_index": 2.44, "principal_refractive_indices": [2.425, 2.425, 2.466], "birefringence": 0.041, "reflectance_below_the_gap": 0.175, "electronic_polarisability_Å3_per_formula_unit": 49.6, "electronic_permittivity_tensor": [[5.88, 0, 0], [0, 5.88, 0], [0, 0, 6.08]], "born_charges_e": [{"site": "Cu", "mean": 0.85, "tensor": [[0.73, 0, 0], [0, 0.73, 0], [0, 0, 1.1]]}, {"site": "Ga", "mean": 2.59, "tensor": [[2.38, 0, 0], [0, 2.38, 0], [0, 0, 3.0]]}, {"site": "Al", "mean": 2.52, "tensor": [[2.78, -0.43, 0], [0.52, 2.65, 0], [0, 0, 2.14]]}, {"site": "Se1", "mean": -1.8, "tensor": [[-1.8, 0.44, -0.43], [0.44, -1.8, -0.43], [-0.29, -0.29, -1.8]]}, {"site": "Se2", "mean": -1.58, "tensor": [[-1.69, 0.68, 0.19], [0.68, -1.69, 0.19], [0.01, 0.01, -1.36]]}]}, "ground_state": {"method": "r²SCAN", "program": "dft", "energy_above_hull_meV_per_atom": 9, "magnetic_order": "none"}, "notes_on_the_results": {"notes": ["Those differ slightly, which adds to the error of any difference between the runs, and can by itself fail a check.", "The field's k-mesh was a little too coarse. So HSE06's response is corrected by two thirds of the change that r²SCAN shows from that mesh to a converged one, since HSE06's electronic permittivity changed by about that share in our tests. Uncorrected, the mean electronic permittivity is 5.85.", "Where the gap without exact exchange is narrow or closed, as it is here, HSE06's electronic permittivity can be far off."]}, "run_times": {"this_property": ["HSE06 single point (14 atoms, 32 k-points): 32 s on 16 vCPUs (AMD EPYC).", "HSE06 DFPT permittivity and Born charges with their ground state (14 atoms, 32 k-points): 12 min on 32 vCPUs (AMD EPYC).", "r²SCAN DFPT permittivity and Born charges with their ground state (14 atoms, 32 k-points): 89 s on 16 vCPUs (AMD EPYC).", "r²SCAN DFPT permittivity and Born charges with their ground state (14 atoms, 64 k-points, further k-points of its own for the field's response): 40 s on 16 vCPUs (AMD EPYC).", "Together these used 7.1 vCPU-hours."]}}